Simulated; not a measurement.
{"property": "XPS core-level shifts at a defect", "host": "4H-SiC", "formula": "SiC", "space_group": "P6_3mc", "defect": "S on a site of Si", "symbol": "S_Si(0)", "charge": 0, "series": ["Core-level shifts of S in 4H-SiC", "Core-level shifts of the host's atoms around a guest on a site of Si in 4H-SiC"], "method": "Every value is calculated by DFT, and not measured, in the plane-wave PAW program VASP 6.6.1. The cell has 160 sites, on a lattice from r²SCAN in our DFT code, with one mean-value k-point, a cutoff of 410 eV and the PAW files C, S_GW and Si_GW. The start is the lowest state of this charge in an earlier search of many sites, shapes and spins, in r²SCAN and HSE06. Its relaxation is in the meta-GGA r²SCAN, as a closed shell. That state's bonds, charges and core levels are used to choose at most three atoms, within 5.5 Å of the defect. On that structure, r²SCAN, the screened hybrid HSE06 and the GGA PBEsol give each one's binding energy as the difference of two total energies (ΔSCF), without and with a whole core hole. Its electron leaves the cell, the valence electrons relax, and the atoms and the other core electrons are held. The hole has no spin, and there is no spin–orbit coupling. Such an energy holds a constant of the PAW file, so only its shift is given, from a reference in the same supercell. Our own code aligns each cell with the perfect one by its far atoms' core levels, and takes out the potential of a charged defect's images, as Kumagai and Oba's point charges (Phys. Rev. B 89, 195205) in the crystal's calculated static permittivity. Bader charges are from critic2, with the smooth valence density summed in the whole density's basins, so they can differ from all-electron ones. The warm-ups start from neutral atoms' density, which in a charged cell draws a harmless warning from VASP's mixer (BRMIX).", "definitions": "A positive shift is to a higher binding energy. It's that between two peaks of one sample, with one Fermi level, in the limit of few defects. A defect that moves the Fermi level also moves all the peaks together, which isn't counted. A charged defect's own potential is counted, with no screening by free carriers or by a nearby defect of the other sign. The initial-state part is from the Kohn–Sham core level in the ground state, and the screening part is the rest, which is negative where the electrons screen the hole better than at the reference. The final state is the one that an SCF with a closed shell reached, and there are no satellites, widths or intensities. Few atoms lie beside a dilute defect, so a shift doesn't show that its peak could be seen. A small v is a vacancy.", "lab_check": "This method missed its lab check, whose mark was a mean miss of 25%. On 36 shifts of a host's atom with one or two known bonds changed, r²SCAN's mean miss was 0.63 eV, or 56% of the measured shifts' mean size (59% in HSE06 and 52% in PBEsol). Of the 34 that were measured at 0.3 eV or more, it gave 33 the right sign and 1 almost no shift, but it gave the smaller shift of Si–H in silicon the wrong sign. All are lines of O, C, Si, Ge or As, so no metal's line was checked, and none was measured at a lone defect in a bulk crystal. They are of the same bond at a surface, at an interface or in a film, where its strain, screening and charge differ. Our shift was too large in 13 of the 14 where our defect was charged (mostly O–H), and too small in 15 of the 22 where it was neutral. On 6 shifts between two forms of a guest, mostly in heavily doped or implanted samples, r²SCAN's mean miss was 2.55 eV (89%), with every sign right. Most of that miss is from two shifts in SiO₂ between forms of opposite charge, which it made about 2.5 times too large.", "known_error": "In our tests in r²SCAN, a cell about twice as large moved 35 shifts at 16 charged defects by a mean 0.02 eV (1.5% of their mean size) and at most 0.08, and 12 shifts at 6 neutral ones by a mean 0.04 eV (6%) and at most 0.15, at a deep defect in silicon. A cutoff of 600 eV with harder PAW files for the light elements moved 20 shifts by a mean 0.01 eV (0.7%). Like atoms' core levels in the perfect cells differ by up to 0.04 eV, and mostly by under 0.01, so a shift of under 0.1 eV means little. Searching 47 defects again, with three times the random moves, found a state that was over 0.1 eV lower at 5 of their 154 stable charges (3%), all in oxides.", "notes": ["In our tests on a few gas molecules, the frozen core of this PAW file for S made S 2p shifts about 6% larger than all-electron ΔSCF's in PySCF."], "lines": [{"line": "S 2p", "atom": "S1", "which": "the defect's own S", "neighbours_in_r²SCAN": "3 C at 1.80 to 1.81 Å", "Bader_charge_in_r²SCAN_e": 0.27, "against": "the line of S_C(+2) in the same crystal", "shift_eV": {"r²SCAN": -0.14, "HSE06": -0.09, "PBEsol": -0.04}, "agreement_between_methods": "The three methods don't settle the sign, as at least one is within 0.1 eV of zero. They span 0.10 eV.", "parts_in_r²SCAN_eV": {"initial_state": -0.02, "screening": -0.12}, "alignment_and_images_included_in_r²SCAN_eV": -0.74, "reference_sites_in_r²SCAN": [{"neighbours": "4 Si at 2.18 to 2.19 Å", "Bader_charge_e": -1.59}]}, {"line": "C 1s", "atom": "C2", "which": "the C whose bonds the defect changes most, or one of several such, which is on or near a site of its own, 1.8 Å from the nearest part of the defect", "neighbours_in_r²SCAN": "1 S at 1.80 Å and 3 Si at 1.87 to 1.95 Å", "Bader_charge_in_r²SCAN_e": -1.95, "against": "the line of C on the same kind of site in the perfect crystal", "shift_eV": {"r²SCAN": 1.27, "HSE06": 1.31, "PBEsol": 1.19}, "shift_from_the_mean_line_of_all_its_sites_eV": {"r²SCAN": 1.25, "HSE06": 1.28, "PBEsol": 1.16}, "agreement_between_methods": "The three methods agree on the sign. They span 0.12 eV, or 10% of their mean size.", "parts_in_r²SCAN_eV": {"initial_state": 1.42, "screening": -0.15}, "alignment_and_images_included_in_r²SCAN_eV": 0.01, "reference_sites_in_r²SCAN": [{"is_this_atom's": true, "share": 0.5, "neighbours": "4 Si at 1.88 to 1.90 Å", "Bader_charge_e": -2.73, "shift_from_the_mean_eV": -0.03}, {"share": 0.5, "neighbours": "4 Si at 1.89 Å", "Bader_charge_e": -2.73, "shift_from_the_mean_eV": 0.03}]}, {"line": "C 1s", "atom": "C5", "which": "of the C at and around the defect, the one with the largest initial-state shift, which is on or near a site of its own, 2.5 Å from the nearest part of the defect", "neighbours_in_r²SCAN": "3 Si at 1.77 to 1.78 Å", "Bader_charge_in_r²SCAN_e": -2.58, "against": "the line of C on the same kind of site in the perfect crystal", "shift_eV": {"r²SCAN": -2.06, "HSE06": -2.11, "PBEsol": -1.84}, "shift_from_the_mean_line_of_all_its_sites_eV": {"r²SCAN": -2.09, "HSE06": -2.14, "PBEsol": -1.87}, "agreement_between_methods": "The three methods agree on the sign. They span 0.27 eV, or 13% of their mean size.", "parts_in_r²SCAN_eV": {"initial_state": -1.69, "screening": -0.37}, "alignment_and_images_included_in_r²SCAN_eV": 0.01, "reference_sites_in_r²SCAN": [{"is_this_atom's": true, "share": 0.5, "neighbours": "4 Si at 1.88 to 1.90 Å", "Bader_charge_e": -2.73, "shift_from_the_mean_eV": -0.03}, {"share": 0.5, "neighbours": "4 Si at 1.89 Å", "Bader_charge_e": -2.73, "shift_from_the_mean_eV": 0.03}]}], "structure_in_r²SCAN": {"shape": "One S lies on a 4-fold site of Si, with 3 C at 1.80 to 1.81 Å. The site of Si that holds S is of kind 1 of 2, which has 4 C at 1.88 to 1.89 Å in the perfect crystal.", "largest_force_eV_per_Å": 0.01, "triplet_above_the_closed_shell_at_this_structure_and_k_point_eV": 0.93, "nearest_and_most_shifted_atoms": {"columns": "atom, x, y and z (Å from the defect's middle), Bader charge (e), and initial-state shift (eV; C 1s, S 2p and Si 2p) from its own site in the perfect crystal, or for one of the defect's own atoms from its reference", "rows": ["S1 0.000 0.000 0.000 +0.27 -0.02", "C2 0.135 1.669 -0.671 -1.95 +1.42", "C3 0.127 -0.071 1.804 -1.96 +1.45", "C4 -1.386 -0.949 -0.672 -1.95 +1.45", "C5 2.074 -1.193 -0.856 -2.58 -1.69", "Si6 -1.386 2.578 -0.066 +2.76 -0.01", "Si7 -2.937 -0.082 -0.067 +2.75 +0.06", "Si8 -1.396 0.809 2.462 +2.74 +0.06", "Si9 -1.306 -2.784 -0.081 +2.73 +0.25", "Si10 0.208 -1.906 2.410 +2.71 +0.26", "Si11 1.761 0.779 2.407 +2.71 +0.26", "Si12 1.765 2.528 -0.082 +2.73 +0.26", "Si13 -1.314 -0.990 -2.617 +2.71 +0.23", "Si14 0.204 1.636 -2.616 +2.71 +0.23", "C15 0.231 -0.130 -3.216 -2.72 +0.02", "Si16 1.805 -2.791 -0.126 +2.76 -0.57", "Si17 3.329 -0.161 -0.127 +2.76 -0.56", "Si18 1.821 -1.048 -2.602 +2.75 -0.68", "C19 3.322 -3.733 -0.709 -2.74 -0.37"]}, "references": {"S_C(+2)": "One S lies on a 4-fold site of C, with 4 Si at 2.18 to 2.19 Å. The site of C that holds S is of kind 1 of 2, which has 4 Si at 1.88 to 1.90 Å in the perfect crystal."}, "primitive_cell_Å": ["3.0779 0.0000 0.0000", "-1.5390 2.6655 0.0000", "0.0000 0.0000 10.0772"], "supercell_matrix": [[0, 4, 0], [2, -1, -1], [-5, -2, 0]], "nearest_image_Å": 12.3}, "run_times": ["r²SCAN relaxation in VASP, with core levels and a triplet's single point, 2 runs (160 atoms): 292 to 631 s each on 16 vCPUs (AMD EPYC).", "r²SCAN relaxation of the perfect cell in VASP, with core levels and Bader charges (160 atoms): 369 s on 16 vCPUs (AMD EPYC).", "r²SCAN single point in VASP, and its Bader charges in critic2, 3 runs (160 atoms): 188 to 278 s each on 16 vCPUs (AMD EPYC).", "r²SCAN single points without a core hole and with each, in VASP, from a semilocal warm-up, 3 runs (160 atoms): 341 to 752 s each on 16 vCPUs (AMD EPYC, Intel Xeon).", "HSE06 single point without a core hole, in VASP, from a semilocal warm-up, 3 runs (160 atoms): 651 to 710 s each on 16 vCPUs (AMD EPYC, Intel Xeon).", "HSE06 single point with a core hole, in VASP, from a semilocal warm-up, 6 runs (160 atoms): 554 to 797 s each on 16 vCPUs (AMD EPYC, Intel Xeon).", "PBEsol single points without a core hole and with each, in VASP, from a semilocal warm-up, 3 runs (160 atoms): 249 to 357 s each on 16 vCPUs (AMD EPYC).", "PBEsol single point without a core hole, in VASP, from a semilocal warm-up (160 atoms): 72 s on 16 vCPUs (AMD EPYC)."]}